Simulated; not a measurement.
{"formula": "KNiP3O9", "space_group": "R3", "property": "piezoelectric response", "method": {"name": "r²SCAN+U (U = 2.4 eV on Ni), from the Berry phases and stresses of strained cells, the Born charges and the vibrations at Γ, at 0 K, with those charges from Berry phases, and with the electronic permittivity in HSE06, in its magnetic order", "program": "dft", "known_error": "In our tests of r²SCAN on three crystals like wurtzite, d₃₃ was 2 to 20% from the measured one, and a soft crystal's coefficients, or those whose electrons' and atoms' parts largely cancel, can be much further off; none of those tests was on a magnet."}, "notes": ["Perturbation theory here doesn't take r²SCAN with spin, so the electronic permittivity, on which k² and g rest in part, is HSE06's. In our tests HSE06's electronic permittivity was 5% below the measured one in MnO, and 7 to 25% below PBEsol+U's in four oxides.", "The coefficients are the independent ones of one domain, in Voigt's notation, with x along a and y in the plane of a and b. e is for a held strain, and d for a free crystal. Both change sign in the inverted crystal.", "The remaining notes are on the crystal's structure and ground state.", "In our tests on oxides of divalent Mn or Ni, the gap in r²SCAN with a U was mostly too narrow, by up to 1.8 eV.", "r²SCAN+U can choose the wrong magnetic order, or give one to a crystal that really has none."], "caution": "Some of these results are doubtful; see the notes after them.", "values": {"largest_longitudinal_e_C_per_m2": 0.13, "largest_longitudinal_d_pC_per_N": 1.8, "largest_shear_d_pC_per_N": 3.2, "size_of_hydrostatic_d_pC_per_N": 1.5, "largest_longitudinal_g_mV_m_per_N": 43.2, "largest_thickness_coupling_k2_percent": 0.4, "largest_shear_thickness_coupling_k2_percent": 0.6, "largest_clamped_film_e31f_C_per_m2": 0.12, "largest_harvesting_figure_GPa": 0.37, "e_C_per_m2": {"e11": 0.06, "e14": 0.01, "e15": -0.05, "e22": -0.07, "e31": -0.05, "e33": -0.07}, "d_pC_per_N": {"d11": 0.9, "d14": 0.0, "d15": -1.3, "d22": -1.2, "d31": -0.4, "d33": -0.7}, "elastic_constants_GPa": {"C11": 91.3, "C12": 31.7, "C13": 8.4, "C33": 89.4, "C44": 39.8, "C14": 1.0, "C15": -2.5}}, "structure": {"cell": {"a": 10.107, "c": 6.968}, "sites": [["K", "3a", 0, 0, 0], ["Ni", "3a", 0, 0, 0.4922], ["P", "9b", 0.1051, 0.7615, 0.3592], ["O", "9b", 0.0538, 0.7016, 0.5742], ["O", "9b", 0.0778, 0.89, 0.316], ["O", "9b", 0.1881, 0.0732, 0.6671]], "relaxed_in": "r²SCAN+U (U = 2.4 eV on Ni)", "starting_structure": "a measured one from the Crystallography Open Database"}, "ground_state": {"method": "r²SCAN+U", "program": "dft", "energy_above_hull_meV_per_atom": 0, "magnetic_order": "ferromagnetic", "kind_of_order_is_decided_in_this_method": false}, "notes_on_the_results": {"notes": ["The longitudinal e is largest in size along (x, y, z) = (0.20, 0.87, 0.45), at −0.13 C/m². Of that, +0.17 comes from the electrons with the atoms held, and −0.30 from the atoms' shifts, to which the vibration at 1254 cm⁻¹ (54% O and 46% P, by kinetic energy) gives −0.23.", "A plate's most nearly longitudinal thickness vibration has a coupling k² of up to 0.4%, with the plate's normal along (x, y, z) = (0.18, 0.88, 0.45). Along it, the static permittivity with the cell held is 4.6, and the stiffness against stretching is 91 GPa. A shear thickness vibration's k² is up to 0.6%, with the normal along (x, y, z) = (0.64, 0.77, 0.00). Its motion is along (x, y, z) = (0.77, −0.64, 0.05), with an e of 0.08 C/m² in size and a stiffness at zero field of 29.8 GPa. The static permittivity along that normal is 4.5.", "In a film that its substrate holds in the plane, the transverse coefficient e₃₁,f, which is the charge on its faces for a stretch in the plane, is up to 0.12 C/m² in size, with the film's normal along (x, y, z) = (0.93, 0.31, 0.21). With that normal, e₃₁,f is −0.12 C/m² for a stretch along (x, y, z) = (−0.31, 0.95, −0.05), against +0.01 for one across that. Of the −0.12, +0.20 comes from the electrons with the atoms held, and −0.32 from the atoms' shifts, to which the vibration at 1254 cm⁻¹ (54% O and 46% P, by kinetic energy) gives −0.30. The harvesting figure e₃₁,f²/ε is up to 0.37 GPa, with the normal along (x, y, z) = (0.93, 0.31, 0.20), where the film's relative permittivity is 4.6.", "In size, the largest longitudinal d is 1.8 pC/N, along (x, y, z) = (0.20, 0.92, 0.33). The largest voltage coefficient g of a plate with electrodes on its faces, which is d over the free crystal's permittivity, both along its normal, is 43.2 mV m/N, along (x, y, z) = (0.20, 0.93, 0.32). The largest shear coefficient of any cut is 3.2 pC/N in size, with the field along (x, y, z) = (0.67, 0.74, 0.00), and the shear in a plane that contains the field. The hydrostatic coefficient, which is the polarisation that an equal pressure on all sides gives, is 1.5 pC/N in size. For a field along the polar axis, in whichever sense gives the larger result, the least of the three principal strain coefficients is 0.4 pC/N. That is no further from zero than its error of 0.8 pC/N, so its sign isn't settled.", "For comparison, the crystal was relaxed again and calculated wholly in PBEsol, with a U of 6.2 eV on Ni. Its volume there is 0.6% larger. Its gap on the k-mesh is then 4.80 eV. That gives a largest longitudinal e of 0.12 C/m² and d of 1.9 pC/N. That relaxation, and any run in PBEsol with phonons or Berry phases, count in this record's times, but not in its values.", "The remaining notes are on the crystal's structure and ground state.", "The magnetic order is undecided, since the lowest states are too close to rank with confidence."]}, "run_times": {"this_property": ["r²SCAN+U finite-difference Γ-point phonons with their ground state (14 atoms, 54 k-points, spin-polarised): 2.5 min on 16 vCPUs (AMD EPYC).", "r²SCAN+U single point with Berry-phase polarisation, 2 runs (14 atoms, 4×4×4 k-mesh, spin-polarised): 22 to 23 s each on 4 vCPUs (AMD EPYC).", "r²SCAN+U single point with Berry-phase polarisation, 32 runs (14 atoms, 4×4×4 k-mesh, spin-polarised): 8 to 20 s each on 16 vCPUs (AMD EPYC), summing to 7.1 min.", "HSE06 single point (14 atoms, 3×3×3 k-mesh, spin-polarised): 25 s on 16 vCPUs (AMD EPYC).", "HSE06 DFPT permittivity and Born charges with their ground state (14 atoms, 3×3×3 k-mesh, further k-points of its own for the field's response, spin-polarised): 1.7 min on 32 vCPUs (AMD EPYC).", "PBEsol+U single point, 2 runs (14 atoms, spin-polarised): 9 s (54 k-points) and 27 s (6×6×6 k-mesh) on 4 vCPUs (AMD EPYC).", "PBEsol+U relaxation (14 atoms, 54 k-points, spin-polarised, 6 steps): 10 s on 16 vCPUs (AMD EPYC).", "PBEsol+U single point with band energies, 2 runs (14 atoms, 6×6×6 k-mesh, spin-polarised): 13 s (bands at 21 k-points) and 15 s (bands at 45 k-points) on 16 vCPUs (AMD EPYC).", "PBEsol+U DFPT Γ-point phonons, permittivity and Born charges with their ground state (14 atoms, 54 k-points, further k-points of its own for the field's response, spin-polarised): 44 s on 16 vCPUs (AMD EPYC).", "PBEsol+U single point with Berry-phase polarisation, 5 runs (14 atoms, 4×4×4 k-mesh, spin-polarised): 15 to 30 s each on 4 vCPUs (AMD EPYC), summing to 2.2 min.", "Together these used 4.2 vCPU-hours."]}}